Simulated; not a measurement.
{"formula": "Na2Ni2USe4", "space_group": "P-1", "property": "magnetic ground state among collinear orders", "method": {"name": "r²SCAN", "program": "dft", "known_error": "On compounds of Ce, Yb and the actinides in our tests, it told rightly whether a magnet has a net moment or is an antiferromagnet in 29 of 41, and gave moments to 30 of 43 that have no magnetic order. Its competing phases and elements may have used any of our builds. Put on one zero, their energies agreed within 0.13 meV per atom in nine of ten, but about one magnetic run in fifty ended in another state."}, "notes": ["The moments are spins alone, and a site's is that within a sphere whose radius is about 0.4 of its atom's shortest bond.", "A label such as Se1 counts that element's sites, in the structure's order.", "The values with spin–orbit coupling rest on a further run, with no atom moved and the spins started along c. All the others leave it out. A small change in an actinide's spin doesn't show that the coupling matters little.", "The polarisation is averaged over about 0.1 eV, and is negative since it favours the spin of the negative moments.", "A partly filled 5f shell has several states in r²SCAN, and a calculation can end in one that is up to 0.1 eV per atom above the lowest, with another gap and another ranking of the magnetic orders. In our tests, r²SCAN's volumes for metals with moments on uranium ran from 4% too small to 7% too large. An order of the 5f electrons can distort a crystal far more here than it really does: in our tests it strained a cubic one by 3.5%.", "The moments on uranium are the spins alone, without the orbital moment, which opposes the spin and is usually as large or larger. The real moments on uranium, and their order, may be quite different, and in many such metals they vanish.", "r²SCAN can give a metal moments that are too large, or that the real one lacks, and can choose the wrong order."], "caution": "Some of these results are doubtful; see the notes after them.", "structure": {"cell": {"a": 3.945, "b": 7.483, "c": 7.518, "alpha": 111.42, "beta": 91.55, "gamma": 105.01}, "sites": [["Na", "2i", 0.133, 0.2647, 0.5671], ["Ni", "2i", 0.3403, 0.6184, 0.0024], ["U", "1a", 0, 0, 0], ["Se", "2i", 0.1958, 0.4191, 0.203], ["Se", "2i", 0.489, 0.9572, 0.2507]], "relaxed_in": "r²SCAN", "starting_structure": "a calculated one from the Alexandria database"}, "values": {"magnetic_order": "ferrimagnetic", "kind_of_order_is_decided_in_this_method": false, "net_moment_μB_per_formula_unit": 0.0, "site_moments_μB": {"Ni": 0.92, "U": -2.01, "Se1": 0.11, "Se2": 0.07}, "spin_polarisation_at_fermi_level_percent": -99, "whole_band_gap_of_the_insulating_spin_eV": 1.57, "with_spin_orbit": {"sizes_of_spin_moments_μB": {"Ni": 0.9, "U": 1.84}, "net_spin_moment_μB_per_formula_unit": 0.1}, "without_it_on_the_same_k_points": {"sizes_of_spin_moments_μB": {"Ni": 0.92, "U": 2.01}, "net_spin_moment_μB_per_formula_unit": 0.0}, "list_of_orders": [{"order": "the ground state's order (spins opposed in none of the Ni–Ni pairs at 2.67 Å, all of the Ni–U pairs at 3.28 Å, all at 4.49 Å and all at 7.23 Å)", "energy_meV_per_magnetic_atom": 0}, {"order": "spins opposed in none of the Ni–Ni pairs at 2.67 Å, all of the Ni–U pairs at 3.28 Å, all at 4.49 Å and none at 7.23 Å", "energy_meV_per_magnetic_atom": 0.9}, {"order": "spins opposed in half of the Ni–Ni pairs at 2.67 Å, half of the Ni–U pairs at 3.28 Å, none at 4.49 Å and all at 7.23 Å (0.5 μB on Ni)", "energy_meV_per_magnetic_atom": 18.9}, {"order": "spins opposed in all of the Ni–Ni pairs at 2.67 Å, all of the Ni–U pairs at 3.28 Å, none at 4.49 Å and none at 7.23 Å (0.5 μB on Ni)", "energy_meV_per_magnetic_atom": 20}]}, "ground_state": {"method": "r²SCAN", "program": "dft", "energy_above_hull_meV_per_atom": 81}, "notes_on_the_results": {"notes": ["Another order lies about as low in the rougher runs, and the net moment is small, so the kind of order isn't decided.", "By their coarse meshes of k-points, the list's energies can be several meV off.", "The crystal's relaxation began in space group C2/m with 9 atoms in the primitive cell, and didn't keep that symmetry.", "Spins are parallel out to 2.80 Å, and opposed in all of the Ni–U pairs at 3.33 Å and in all at 3.46 Å.", "This is the lowest state found from 15 collinear starts. The list's distances and energies, per Ni or U atom, are from rougher runs with fewer k-points, on the structure to which parallel spins first relaxed. Some spins of a parallel start turned over by themselves, so there is no relaxed parallel state to compare with. The list leaves out further states, from +19.4 up.", "The state that parallel spins led to gains 41 meV per Ni or U atom by a distortion that changes the crystal's symmetry, to which an opposed order led. Much of that gain may come from another filling of the f orbitals, and not from the atoms' moves.", "It is a half-metal, with its gap in the spin of the positive moments. DFT can miss strong correlation in the 5f bands of uranium, so the real states at the Fermi level may be quite different."]}}